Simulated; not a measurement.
{"material": "amorphous Hf₅₇Si₃₅Mg₈ oxide", "nominal_atomic_percent": {"Hf": 19.52, "Mg": 2.74, "O": 65.75, "Si": 11.99}, "how_its_cells_were_made": "The learned potential PET-MAD-S 1.6 cooled 6 melts of about 100 atoms (starting temperature 4200 to 4500 K) at 93 to 99 K/ps, with its pressure corrected to DFT's, to 45% of their starting temperature, and then to 300 K in a few ps. VASP, in r²SCAN+rVV10 without spin, then relaxed each glass's atoms and volume at 0 K. Springs kept the hot anions from pairing. So fast a quench leaves more disorder than a real glass has, and the composition may really crystallise or unmix.", "cells": 6, "density": {"method": "The volume that VASP's r²SCAN+rVV10 gave after the learned potential's quench.", "known_error": "It was 4% from the measured density (root mean square) in 45 oxide glasses and dense films.", "g_per_cm3": 6.38}, "thermal_conductivity": {"method": "Calculated by the harmonic theory of Allen and Feldman, in r²SCAN+rVV10 without spin, by our plane-wave PAW DFT code. That relaxed each cell's atoms again at its volume, to 0.003 eV/Å, and found its force constants by perturbation theory, at 500 eV and Γ. They were interpolated to 4×4×4 wavevectors, with the long-ranged forces of the Born charges. A mode's diffusivity sums its couplings to the others by the heat flux, and we gave that sum's delta function a Gaussian's standard deviation of 1.2 to 1.3 meV, which is four spacings of the lower half of the modes. The modes have Bose–Einstein statistics, and the structure is frozen at every temperature. Anharmonicity, the long free paths of sound waves, any electrons' heat and a film's interfaces are left out.", "known_error": "It usually reads low, and it failed its check on films. For about 55 bulk oxide glasses at room temperature, it gave a median 0.8 of the measured value, and 0.65 to 1.1 for eight in ten. About a quarter of those were measured as diffusivities, which we multiplied by our own heat capacities. For 19 oxide and nitride films the median was 0.8 too, but that range was 0.5 to 1.6, and it predicted the changes between one laboratory's films no better than assuming none. In–Zn and In–Ga–Zn oxides read 0.45 to 0.75, and no oxide of Hf or Zr could be checked. Other temperatures are nearly unchecked, and the cold values can be much lower still, as Si₃N₄'s was at 100 K.", "numerical_tests": "In tests on three to fourteen oxide cells each, other k-points, a higher cutoff or HSE06 moved the value at 300 K by under 2%. Twice the atoms moved Al₂O₃'s by 2%, and SiO₂'s by −1 ± 8%. VASP's force constants, with our own sum, agreed within 3% in two cells.", "at_300_k_w_per_m_k": 0.652, "its_standard_error_over_the_cells": 0.01, "by_cell_at_300_k_w_per_m_k": {"1": 0.671, "2": 0.685, "3": 0.649, "4": 0.594, "5": 0.649, "6": 0.665}, "thermal_diffusivity_at_300_k_mm2_per_s": 0.291, "by_temperature_w_per_m_k": {"100 K": 0.326, "150 K": 0.447, "200 K": 0.537, "250 K": 0.603, "300 K": 0.652, "400 K": 0.717, "500 K": 0.756, "600 K": 0.78}}, "minimum_thermal_conductivity": {"method": "Cahill and Pohl's formula, for comparison, with the speeds of sound from Voigt's averages of VASP's r²SCAN+rVV10 elastic constants. For those a learned potential proposed how the ions follow a strain.", "known_error": "For about 75 oxides and nitrides, the value at 300 K was a median 1.0 times the measured one, and 0.7 to 1.6 for eight in ten. Such cells' Young's moduli average about a fifth under the measured ones, so the speeds are probably a tenth low.", "longitudinal_and_transverse_speeds_km_per_s": [4.78, 2.58], "at_300_k_w_per_m_k": 0.91, "at_high_temperature_w_per_m_k": 1.0}, "thermodynamics": {"method": "Our harmonic sums over the same r²SCAN+rVV10 modes of our DFT code, at constant volume.", "known_error": "They weren't checked against measurements. They leave out anharmonicity, expansion, the glass transition and the configurational entropy.", "heat_capacity_j_per_g_k": {"100 K": 0.141, "150 K": 0.213, "200 K": 0.271, "250 K": 0.316, "300 K": 0.352, "400 K": 0.401, "500 K": 0.431, "600 K": 0.451}, "vibrational_entropy_at_300_k_j_per_k_and_mole_of_atoms": 17.9, "zero_point_energy_mev_per_atom": 80.9}, "vibrations": {"method": "Our sums over the same harmonic r²SCAN+rVV10 modes and Allen–Feldman diffusivities of our DFT code, with the cells pooled. A participation ratio is 1 where all atoms share a mode's energy equally.", "known_error": "They weren't checked against measurements. In four cells of various glasses, VASP's wavenumbers agreed within about 5 cm⁻¹ (root mean square). So small a cell describes the lowest band poorly, and overstates a localised mode's participation ratio.", "columns": ["per cent of the modes", "their mean diffusivity in mm²/s", "per cent of the conductivity at 300 K", "their mean participation ratio at Γ", "per cent of the infrared intensity at Γ, by the Born charges of every cell"], "by_wavenumber_per_cm": {"0 to 100": [8.6, 0.528, 22.3, 0.2, 0.6], "100 to 200": [15.9, 0.325, 24.5, 0.3, 3.4], "200 to 300": [14.4, 0.264, 16.7, 0.37, 8.1], "300 to 400": [13.3, 0.244, 12.8, 0.35, 12.2], "400 to 500": [12.3, 0.239, 10.0, 0.33, 14.3], "500 to 600": [10.6, 0.229, 7.0, 0.28, 14.8], "600 to 700": [6.1, 0.232, 3.4, 0.21, 7.4], "700 to 800": [4.4, 0.144, 1.2, 0.13, 6.1], "800 to 900": [4.3, 0.114, 0.7, 0.1, 9.0], "900 to 1000": [5.5, 0.139, 0.8, 0.12, 11.4], "1000 to 1100": [3.6, 0.179, 0.5, 0.09, 10.1], "1100 to 1200": [0.9, 0.19, 0.1, 0.05, 2.8]}}, "dielectric_response": {"method": "Perturbation theory in r²SCAN+rVV10 by our DFT code, on a shifted 2×2×2 mesh, with the ions' part from the harmonic modes at Γ. One soft mode can dominate that part in a cell, so these are medians over every cell.", "known_error": "These weren't themselves checked against measurements. In 356 oxide cells both constants were a median 2% above those of a method in VASP, whose static constant erred by about 25% against measured oxides. That one was 1.6 to 1.8 times too high for five of nine films with much La or Zr, and only 0.4 to 0.6 of the four highest measured constants, those of Nb₂O₅, SrTa₂O₆, LaLuO₃ and a bismuth borate.", "electronic_dielectric_constant": 3.41, "static_dielectric_constant": 11.9, "mean_born_charges_e": {"Hf": 4.71, "Mg": 2.15, "O": -2.12, "Si": 3.46}}, "run_times": ["r²SCAN+rVV10 relaxation, perturbation theory with a field and Allen–Feldman sums in our DFT code, 6 runs (99 to 102 atoms): 634 to 780 s each on 16 vCPUs (AMD EPYC)."]}